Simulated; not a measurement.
{"formula": "CrRh8Pt2", "space_group": "C2/m", "property": "relaxed structure and formation energy", "method": {"name": "r²SCAN", "program": "dft", "known_error": "On magnetic metals in our tests, it missed measured formation enthalpies by 0.08 eV per atom and volumes by 2% on average. Its competing phases and elements may have used any of our builds. Put on one zero, their energies agreed within 0.13 meV per atom in nine of ten, but about one magnetic run in fifty ended in another state."}, "notes": ["A learned potential took the relaxation's first steps, and DFT finished it. No distortion of lower symmetry was looked for, except any that an order of spins or orbitals brings, so the crystal may be unstable against one.", "The values with spin–orbit coupling rest on a further run, with no atom moved and the spins started along c. All the others leave it out.", "The hull is built from a list of measured and predicted phases of these elements, in the same method. Most of those were relaxed by a learned potential and then loosely by DFT, which in a few left the potential's cell as it was.", "In our tests the cohesive energies of 22 transition metals missed by 0.4 eV per atom on average, and a compound carries its elements' errors in proportion.", "The states at the Fermi level are averaged over about 0.1 eV.", "A label such as Rh1 counts that element's sites, in the structure's order.", "The formation energy is relative to antiferromagnetic bcc Cr, fcc Rh and fcc Pt.", "Our list of phases has no other structure of this formula, so none was compared.", "r²SCAN puts the magnetic metals Cr, Fe and Co too low in energy beside many of their compounds, so one that has been made can seem unstable, most of all where that element is among its competing phases. In our tests, the formation energies of CoSb, Co₂P, Zr₂Co, HfCo₂, FeGe, FeSi and Cr₃Si lay about 0.1 to 0.2 eV per atom above measured ones, but those of Pt's alloys with Cr or Fe (CrPt₃, FePt, FePt₃ and Fe₃Pt) lay about as far below.", "r²SCAN can give a metal moments that are too large, or that the real one lacks, and can choose the wrong order."], "structure": {"cell": {"a": 13.783, "b": 3.814, "c": 6.043, "beta": 105.2}, "sites": [["Cr", "2a", 0, 0, 0], ["Rh", "4i", 0.088, 0, 0.4475], ["Rh", "4i", 0.1792, 0, 0.9108], ["Rh", "4i", 0.3679, 0, 0.8255], ["Rh", "4i", 0.4569, 0, 0.2683], ["Pt", "4i", 0.275, 0, 0.3626]], "relaxed_in": "r²SCAN", "before_relaxation": {"source": "a calculated one from the Alexandria database", "space_group": "C2/m", "cell": {"a": 13.888, "b": 3.843, "c": 6.083, "beta": 105.15}, "sites": [["Cr", "2a", 0, 0, 0], ["Rh", "4i", 0.0879, 0, 0.4442], ["Rh", "4i", 0.1782, 0, 0.9109], ["Rh", "4i", 0.369, 0, 0.8272], ["Rh", "4i", 0.4573, 0, 0.266], ["Pt", "4i", 0.2753, 0, 0.3633]]}}, "values": {"formation_energy_eV_per_atom": -0.079, "energy_above_hull_meV_per_atom": 33, "cohesive_energy_eV_per_atom": 5.39, "band_gap_eV": 0.0, "states_at_fermi_level_per_eV_per_atom": 1.09, "unenhanced_sommerfeld_coefficient_mJ_per_K2_per_mol_of_atoms": 2.56, "density_g_per_cm3": 13.71, "volume_Å3_per_atom": 13.94, "magnetic_order": "ferrimagnetic", "kind_of_order_is_decided_in_this_method": true, "net_moment_μB_per_formula_unit": 0.22, "formation_energy_with_spin_orbit_eV_per_atom": -0.08, "band_gap_with_spin_orbit_eV": 0.0, "states_at_fermi_level_with_spin_orbit_per_eV_per_atom": 1.09, "dimensions_of_bonding": 3, "is_polar": false, "nearest_neighbours_Å": {"Rh–Rh": 2.62, "Cr–Rh": 2.66, "Rh–Pt": 2.7}, "neighbours": {"Cr": "12 Rh (8 at 2.66 and 4 at 2.67 Å) [cuboctahedron]", "Rh1": "8 Rh at 2.65 to 2.75 Å, 1 Cr at 2.66 Å and 3 Pt (2 at 2.72 and 1 at 2.76 Å) [cuboctahedron]", "Rh2": "1 Cr at 2.66 Å, 8 Rh at 2.67 to 2.78 Å and 3 Pt at 2.70 Å [cuboctahedron]", "Rh3": "7 Rh at 2.62 to 2.78 Å, 2 Cr at 2.66 Å and 3 Pt (1 at 2.75 and 2 at 2.76 Å) [cuboctahedron]", "Rh4": "9 Rh at 2.62 to 2.74 Å, 2 Cr at 2.67 Å and 1 Pt at 2.71 Å [cuboctahedron]", "Pt": "10 Rh at 2.70 to 2.76 Å and 2 Pt at 2.73 Å [cuboctahedron]"}, "shortest_distances_of_other_pairs_Å": {"Cr–Cr": 3.81, "Cr–Pt": 3.85}, "lowest_mixture_of_other_formulas": [{"formula": "Rh", "share_of_atoms": 0.727}, {"formula": "CrPt2", "space_group": "I4/mmm", "share_of_atoms": 0.273, "formation_energy_eV_per_atom": -0.413, "structure_is_from": "our own calculations"}], "energy_above_that_mixture_meV_per_atom": 33}, "run_times": {"relaxation_and_ground_state": ["The learned potential PET-OMat, first guess at the structure, which DFT may not use (11 atoms): 8 s on 4 vCPUs (Intel Xeon).", "r²SCAN single point (11 atoms, 72 k-points, spin-polarised): 39 s on 4 vCPUs (AMD EPYC).", "r²SCAN single point (11 atoms, 336 k-points, spin-polarised, light settings): 37 s on 16 vCPUs (AMD EPYC).", "r²SCAN relaxation, 4 runs (spin-polarised): from 22 s (11 atoms, 240 k-points, 5 steps) to 2.0 min (44 atoms, 160 k-points, 4 steps) on 16 vCPUs, summing to 3.6 min.", "r²SCAN single point (11 atoms, 336 k-points, light settings): 16 s on 4 vCPUs (AMD EPYC).", "r²SCAN single point, 14 runs (spin-polarised): from 12 s (22 atoms, 168 k-points, light settings) to 86 s (44 atoms, 160 k-points) on 16 vCPUs (AMD EPYC), summing to 6.7 min.", "r²SCAN single point with band energies (11 atoms, 640 k-points, bands at 404 k-points, spin-polarised): 47 s on 16 vCPUs (AMD EPYC).", "r²SCAN single point with density of states (11 atoms, 135 k-points, 1,080-point k-mesh for the density of states, spin-polarised): 14 s on 16 vCPUs (AMD EPYC).", "r²SCAN+SOC single point with density of states (11 atoms, 135 k-points, 1,080-point k-mesh for the density of states): 75 s on 16 vCPUs (AMD EPYC).", "Together these used 3.6 vCPU-hours."]}}